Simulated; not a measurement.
{"material": "amorphous Hf₅₀La₃₉Si₁₁ oxynitride with 13% N", "nominal_atomic_percent": {"Hf": 18.55, "La": 14.47, "N": 8.18, "O": 54.72, "Si": 4.08}, "how_its_cells_were_made": "The learned potential PET-MAD-S 1.6 cooled 6 melts of about 97 atoms (starting temperature 4300 to 4500 K) at 95 to 99 K/ps, with its pressure corrected to DFT's, to 45% of their starting temperature, and then to 300 K in a few ps. VASP, in r²SCAN+rVV10 without spin, then relaxed each glass's atoms and volume at 0 K. Springs kept the hot anions from pairing. So fast a quench leaves more disorder than a real glass has, and the composition may really crystallise or unmix.", "cell": "Number 6 of 6. One cell's values scatter about the glass's.", "atoms_in_the_cell": {"Hf": 18, "La": 14, "N": 8, "O": 53, "Si": 4}, "structure": {"method": "A learned potential's quench, last relaxed in r²SCAN+rVV10 by our DFT code.", "cubic_cell_side_angstrom": 11.185, "positions_angstrom": {"Hf": [[0.29, 3.72, 3.88], [5.86, 5.0, 2.86], [0.0, 3.64, 11.01], [10.79, 9.42, 5.8], [3.55, 2.23, 3.42], [1.89, 8.8, 8.82], [2.96, 6.41, 3.02], [0.79, 0.6, 3.39], [6.37, 11.03, 1.54], [8.28, 1.85, 9.69], [1.97, 6.72, 11.16], [8.67, 9.77, 3.08], [8.65, 4.64, 1.36], [5.65, 2.61, 0.19], [9.72, 4.18, 7.51], [2.82, 3.76, 0.54], [0.03, 0.75, 8.67], [9.91, 6.41, 9.71]], "La": [[10.29, 9.65, 11.18], [8.29, 6.62, 5.83], [9.18, 1.46, 5.69], [5.68, 8.3, 4.32], [5.98, 2.85, 6.81], [10.75, 6.92, 2.77], [2.62, 3.24, 8.44], [1.33, 6.43, 6.28], [5.03, 0.12, 9.29], [6.58, 7.7, 0.32], [8.05, 9.66, 8.21], [4.86, 7.54, 8.1], [3.11, 9.88, 1.16], [2.89, 0.07, 6.24]], "N": [[3.97, 2.86, 10.3], [6.87, 3.44, 9.69], [6.13, 5.39, 4.88], [9.41, 2.72, 0.67], [1.83, 7.68, 1.86], [1.65, 2.2, 4.32], [3.59, 6.84, 5.06], [1.67, 4.77, 10.34]], "O": [[10.94, 7.54, 4.98], [9.94, 4.27, 9.54], [10.99, 4.03, 5.86], [0.74, 2.15, 9.95], [2.59, 0.57, 2.5], [9.74, 2.2, 8.08], [6.93, 1.09, 5.38], [10.57, 6.06, 7.77], [10.43, 5.68, 0.52], [3.53, 9.78, 8.15], [4.4, 3.24, 1.82], [9.8, 4.7, 3.04], [1.1, 8.9, 7.01], [6.52, 8.01, 6.58], [7.17, 0.88, 8.29], [4.24, 1.58, 7.73], [9.45, 0.13, 9.79], [0.4, 7.65, 10.1], [5.2, 9.32, 1.67], [9.24, 8.51, 6.75], [4.52, 1.68, 5.06], [1.14, 3.34, 1.64], [4.81, 10.39, 5.11], [8.04, 5.55, 8.23], [10.21, 10.96, 7.09], [6.98, 1.05, 11.05], [1.3, 5.46, 3.78], [2.54, 6.96, 8.22], [7.81, 9.54, 1.14], [3.28, 5.57, 1.14], [10.25, 2.04, 3.37], [1.43, 1.4, 7.45], [8.24, 3.6, 6.32], [5.37, 1.03, 2.94], [4.1, 4.58, 6.7], [10.28, 9.02, 2.16], [10.88, 0.46, 1.55], [8.16, 8.09, 3.98], [4.97, 6.74, 2.53], [6.86, 3.66, 1.58], [8.06, 5.69, 10.78], [1.23, 10.4, 4.72], [3.91, 4.42, 3.94], [7.47, 6.08, 2.17], [8.32, 0.66, 2.24], [6.08, 9.12, 9.5], [9.86, 10.71, 4.41], [0.95, 10.4, 9.71], [5.81, 6.07, 9.67], [8.87, 8.13, 9.92], [4.7, 0.46, 0.44], [3.12, 8.25, 10.52], [6.76, 10.4, 3.64]], "Si": [[5.75, 0.41, 4.46], [7.11, 5.1, 9.54], [9.64, 1.52, 1.85], [4.44, 5.35, 5.29]]}}, "density": {"method": "The volume that VASP's r²SCAN+rVV10 gave after the learned potential's quench.", "known_error": "It was 4% from the measured density (root mean square) in 45 oxide glasses and dense films.", "g_per_cm3": 7.39}, "thermal_conductivity": {"method": "Calculated by the harmonic theory of Allen and Feldman, in r²SCAN+rVV10 without spin, by our plane-wave PAW DFT code. That relaxed the cell's atoms again at its volume, to 0.003 eV/Å, and found its force constants by perturbation theory, at 500 eV and Γ. They were interpolated to 4×4×4 wavevectors, with the long-ranged forces of the Born charges. A mode's diffusivity sums its couplings to the others by the heat flux, and we gave that sum's delta function a Gaussian's standard deviation of 1 meV, which is four spacings of the lower half of the modes. The modes have Bose–Einstein statistics, and the structure is frozen at every temperature. Anharmonicity, the long free paths of sound waves, any electrons' heat and a film's interfaces are left out.", "known_error": "It usually reads low, and it failed its check on films. For about 55 bulk oxide glasses at room temperature, it gave a median 0.8 of the measured value, and 0.65 to 1.1 for eight in ten. About a quarter of those were measured as diffusivities, which we multiplied by our own heat capacities. For 19 oxide and nitride films the median was 0.8 too, but that range was 0.5 to 1.6, and it predicted the changes between one laboratory's films no better than assuming none. In–Zn and In–Ga–Zn oxides read 0.45 to 0.75, and no oxide of Hf or Zr could be checked. Other temperatures are nearly unchecked, and the cold values can be much lower still, as Si₃N₄'s was at 100 K.", "cautions": ["Some of these results are doubtful; see the notes after them."], "at_300_k_w_per_m_k": 0.661, "along_x_y_and_z_at_300_k_w_per_m_k": [0.69, 0.645, 0.648], "by_temperature_w_per_m_k": {"100 K": 0.354, "150 K": 0.471, "200 K": 0.557, "250 K": 0.618, "300 K": 0.661, "400 K": 0.713, "500 K": 0.742, "600 K": 0.759}, "notes_on_the_results": {"cautions": ["In this cell, the Bragg reflections are near or over our limit for a glass, so there may be some crystalline order."]}}, "dielectric_response": {"method": "Perturbation theory in r²SCAN+rVV10 by our DFT code, on a shifted 2×2×2 mesh, with the ions' part from the harmonic modes at Γ. One soft mode can dominate that part in a cell.", "known_error": "These weren't themselves checked against measurements. In 356 oxide cells both constants were a median 2% above those of a method in VASP, whose static constant erred by about 25% against measured oxides. That one was 1.6 to 1.8 times too high for five of nine films with much La or Zr, and only 0.4 to 0.6 of the four highest measured constants, those of Nb₂O₅, SrTa₂O₆, LaLuO₃ and a bismuth borate.", "electronic_dielectric_constant": 4.35, "static_dielectric_constant": 20.6, "mean_born_charges_e": {"Hf": 4.72, "La": 4.16, "N": -2.9, "O": -2.51, "Si": 3.3}}, "run_times": ["r²SCAN+rVV10 relaxation, perturbation theory with a field and Allen–Feldman sums in our DFT code (97 atoms): 764 s on 16 vCPUs (AMD EPYC)."]}